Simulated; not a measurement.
{"formula": "TlBeMnS3", "space_group": "Cmcm", "property": "electric field gradients and quadrupole couplings", "method": {"name": "r²SCAN", "program": "dft", "known_error": "In our tests on 74 crystals, none a known magnet or with a U, 83 quadrupole couplings lay typically 10% from the measured ones, but small ones can be far off, and in four salts with nearly degenerate d orbitals Fe's Mössbauer splittings were mostly 1.6 to 3 times too large."}, "notes": ["The gradients are for atoms at rest. Vzz is the tensor's principal value of largest size. A coupling is the size of eQVzz/h, for the isotope's tabulated quadrupole moment Q (Stone, IAEA, INDC(NDS)-0833, 2021). A site's number counts its element's sites in the structure's order.", "Spin–orbit coupling is left out, which can move the gradients at and beside Tl. In our tests it moved some heavy elements' by next to nothing, and Bi's in Bi₂Se₃ by over half.", "We haven't compared a gradient at Tl with measurement, so the known error doesn't cover it.", "The gradients are those of the magnetic state, whose order, uneven filling of the orbitals or slight distortion can give a site a gradient or an asymmetry that the structure's symmetry forbids. Where it makes a site's atoms differ, the largest is given. An NQR line leaves out the hyperfine field of that order, which would split it.", "The remaining notes are on the crystal's structure and ground state.", "r²SCAN can choose the wrong magnetic order, or give one to a crystal that really has none."], "caution": "Some of these results are doubtful; see the notes after them.", "values": {"sites": {"Tl": {"Vzz_1e21_V_per_m2": 9.66, "asymmetry": 0.99}, "Be": {"Vzz_1e21_V_per_m2": 0.042, "asymmetry": 0.36, "isotope": "9Be", "quadrupole_coupling_size_MHz": 0.053, "highest_NQR_line_MHz": 0.027}, "Mn": {"Vzz_1e21_V_per_m2": -1.11, "asymmetry": 0.62, "Vzz_axis": "towards a neighbouring S", "isotope": "55Mn", "quadrupole_coupling_size_MHz": 8.83, "highest_NQR_line_MHz": 2.49}, "S1": {"Vzz_1e21_V_per_m2": 1.3, "asymmetry": 0.61, "isotope": "33S", "quadrupole_coupling_size_MHz": 2.19, "highest_NQR_line_MHz": 1.16}, "S2": {"Vzz_1e21_V_per_m2": -3.85, "asymmetry": 0.1, "isotope": "33S", "quadrupole_coupling_size_MHz": 6.47, "highest_NQR_line_MHz": 3.24}}}, "structure": {"cell": {"a": 3.489, "b": 14.063, "c": 10.013}, "sites": [["Tl", "4c", 0, 0.2577, 0.25], ["Be", "4c", 0, 0.5251, 0.25], ["Mn", "4a", 0, 0, 0], ["S", "4c", 0, 0.9397, 0.25], ["S", "8f", 0, 0.3952, 0.5695]], "relaxed_in": "r²SCAN", "starting_structure": "a calculated one from the Open Quantum Materials Database"}, "ground_state": {"method": "r²SCAN", "program": "dft", "energy_above_hull_meV_per_atom": 28, "magnetic_order": "antiferromagnetic"}, "notes_on_the_results": {"notes": ["By Löwdin's projections, Mn's d orbitals hold 5.34 electrons, and dxy + dx²−y² − (dxz + dyz)/2 − dz² is −0.21, with z along the axis of Vzz. These counts move charge from anions to cations, so they compare only between sites with like neighbours, and to about 0.03 electron. A positive imbalance makes Vzz more positive, but uneven p orbitals, which aren't counted, often outweigh it.", "Where the asymmetry is near 1, Vzz's sign and axis say little.", "The remaining notes are on the crystal's structure and ground state.", "Against the structure on which the magnetic orders were first compared, the lowest one's relaxation strains the crystal by up to 3.7% and shifts atoms by up to 0.15 Å.", "Without a U, the gap in r²SCAN of a compound with moments on an open d shell can be several times too narrow."]}, "run_times": {"this_property": ["r²SCAN single point with electric field gradients (24 atoms, 240 k-points, spin-polarised): 58 s on 16 vCPUs (Intel Xeon).", "r²SCAN single point (24 atoms, 240 k-points, spin-polarised): 84 s on 16 vCPUs (Intel Xeon).", "Together these used 38 vCPU-minutes."]}}